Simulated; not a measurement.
{"formula": "Cu2ZnGeS4", "space_group": "I-4", "property": "an insulator's quasiparticle gap, as photoemission measures it", "method": {"name": "G₀W₀, starting from the crystal as relaxed in r²SCAN", "program": "dft", "settings": {"start": "PBE"}, "as_run": ["G₀W₀ from PBE, by the DFT code, on the structure that r²SCAN relaxed in the DFT code, with the screening's full dependence on frequency and without spin–orbit coupling or phonons."], "by_quantity": ["band gap, least direct gap: G₀W₀ from PBE"], "in_general": "One step of many-body perturbation theory corrects a starting functional's band edges for screened exchange and correlation. Excitons, phonons and spin–orbit coupling, which usually lower absorption edges, are left out. Started from r²SCAN it averaged 0.1 eV above 24 simple solids' measured gaps, and started from HSE06 0.3, scattering by 0.2. Those tests extrapolated the basis, where this calculation takes the DFT code's correction for it, and their errors needn't hold where compact d or f levels form a band edge. The DFT code calculates the quasiparticle levels. Our own scripts extrapolate them in k-points, apply the DFT code's correction for the incomplete basis, interpolate the corrections onto the crystal's denser bands, and for heavy atoms may estimate spin–orbit coupling from its effect in r²SCAN.", "caveats": ["One step of GW depends on its start. From PBE it usually leaves gaps too narrow, most with shallow filled d levels, or where it more than doubles PBE's gap."]}, "notes": ["G₀W₀ from PBE, by the DFT code, on the structure that r²SCAN relaxed in the DFT code, with the screening's full dependence on frequency and without spin–orbit coupling or phonons."], "caution": "Some of these results are doubtful; see the notes after them.", "values": {"band_gap_by_G₀W₀_from_PBE_in_eV": 1.78, "least_direct_gap_by_G₀W₀_from_PBE_in_eV": 1.78, "excess_of_the_least_direct_gap_over_the_band_gap_by_G₀W₀_from_PBE_in_eV": 0}, "structure": {"cell": {"a": 5.308, "c": 10.526}, "sites": [["Cu", "2a", 0, 0, 0], ["Cu", "2c", 0, 0.5, 0.25], ["Zn", "2b", 0, 0, 0.5], ["Ge", "2d", 0, 0.5, 0.75], ["S", "8g", 0.2423, 0.2501, 0.8729]], "relaxed_in": "r²SCAN", "starting_structure": "a calculated one from the Materials Cloud three-dimensional crystals database, as copied in the data set Massive Atomic Diversity"}, "notes_on_the_results": {"notes": ["Band gap by G₀W₀: 1.78 eV, direct, at Γ.", "In PBE, G₀W₀'s two edge states lie 0.68 eV apart. With bare exact exchange in place of PBE's exchange and correlation they would lie 9.7 eV apart, so screening takes back 8.0 eV. The quasiparticles' weights Z are 0.69 at the top and 0.75 at the bottom.", "Convergence: 75 k-points, with the screening and the empty bands cut off at 100 eV, give an unconverged 1.38 eV between the final edge states. Extrapolating the mesh, from 32 and 75 points, changes that by +0.07 eV. The DFT code's own correction for the incomplete basis, taken from two further runs on that finer mesh, one without it and one with it and with the program's own choice of bands and screening cutoff, changes those states' separation by +0.33 eV. The numerical error is about ±0.26 eV, mostly from the basis. That error's share from the basis isn't measured for this crystal, but is taken as 40% of the correction, and at least 0.25 eV.", "The compact d levels of Cu and Zn converge very slowly with the basis in GW, so where they form a band edge, the gap rests on the DFT code's correction for that basis, and may be off by a few tenths of an eV. But its accuracy isn't established for Zn, where the error may be larger. Spin–orbit coupling changes r²SCAN's gap by under 0.02 eV."], "on_the_method": {"caveats": ["The compact d levels of Cu and Zn converge very slowly with the basis in GW, so where they form a band edge, the gap rests on the DFT code's correction for that basis, and may be off by a few tenths of an eV. But its accuracy isn't established for Zn, where the error may be larger.", "The numerical error is about ±0.26 eV, mostly from the basis. That error's share from the basis isn't measured for this crystal, but is taken as 40% of the correction, and at least 0.25 eV."], "uncertainty_of_the_calculation": {"band gap": "0.26 eV"}}}, "run_times": {"this_calculation": ["G₀W₀@PBE quasiparticle energies with their ground state (8 atoms, 32 k-points, 381 bands, 100 eV screening cutoff): 3.2 min on 4 vCPUs (AMD EPYC).", "G₀W₀@PBE quasiparticle energies with their ground state (8 atoms, 75 k-points, 381 bands, 100 eV screening cutoff): 8.1 min on 16 vCPUs (Intel Xeon).", "G₀W₀@PBE quasiparticle energies without the basis correction, with their ground state (8 atoms, 75 k-points, 381 bands, 100 eV screening cutoff): 3.6 min on 4 vCPUs (Intel Xeon).", "G₀W₀@PBE quasiparticle energies with the basis correction, with their ground state (8 atoms, 75 k-points, 245 bands, 100 eV screening cutoff): 3.1 min on 4 vCPUs (Intel Xeon).", "r²SCAN single point with band energies (8 atoms, 75 k-points, bands at 17 k-points): 11 s on 4 vCPUs (AMD EPYC).", "r²SCAN+SOC single point with band energies (8 atoms, 75 k-points, with a search for the band edges over many further k-points): 15 s on 16 vCPUs (AMD EPYC).", "Together these used 2.9 vCPU-hours."]}}